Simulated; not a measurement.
{"formula": "Rh6In5Ga", "space_group": "Cmmm", "property": "orbital make-up of the electronic states", "method": {"name": "r²SCAN, with Löwdin's projections of the states", "program": "our DFT code", "known_error": "In our tests on 61 crystals, our DFT code and VASP agreed within 0.05 eV on a centre and 1 point on a share nine times in ten, but another choice of orbitals often changes a share by 10 to 60% of itself, and typically moves a centre by 0.1 eV, or by 0.3 for an early metal's d and 0.7 for a metal's p."}, "notes": ["Our DFT code projects the states on free atoms' orbitals, made orthogonal by Löwdin's method, and our own script averages over energy, so counts and shares are approximate.", "A shell's centre is the mean energy of the middle 80% of its filled states, over all its element's atoms, and its marks are the means around their 10% and 90% points. Its count includes its share of the bonds, so a formally empty shell has one too.", "Energies are from the Fermi level, and states are counted down to −12 eV, or −17 for In 5s, In 5p, Ga 4s and Ga 4p. A shell may have gaps between its marks, so its centre is a mean and needn't be a level. Weight in a distant band can pull a mark far out, and the centre too.", "Densities of states are of both spins, and are converged to about 5%, except beside narrow peaks and in dips. Those at the Fermi level are averaged over about 0.1 eV, so beside a steep edge they take in its tail.", "The rest of the states lies in shells that aren't named, such as most elements' outer s, or in no orbital, as between the atoms. Most metals' empty p shells aren't projected on, so their neighbours' counts and shares take in part of that weight.", "These states are calculated without spin–orbit coupling, which would split In 5p."], "values": {"filled_shells": {"Rh 4d": {"electrons_per_atom": 8.5, "centre_eV": -2.71, "lower_mark_eV": -4.8, "upper_mark_eV": -1.4}, "In 5s": {"electrons_per_atom": 0.9, "centre_eV": -7.23, "lower_mark_eV": -9.5, "upper_mark_eV": -4.7}, "In 5p": {"electrons_per_atom": 2.0, "centre_eV": -4.43, "lower_mark_eV": -8.2, "upper_mark_eV": -1.6}, "Ga 4s": {"electrons_per_atom": 1.0, "centre_eV": -7.71, "lower_mark_eV": -9.6, "upper_mark_eV": -5.2}, "Ga 4p": {"electrons_per_atom": 2.0, "centre_eV": -4.29, "lower_mark_eV": -7.8, "upper_mark_eV": -1.6}}, "states_at_the_fermi_level_per_eV_per_atom": 0.56, "mean_states_per_eV_per_atom_in_ranges_from_the_fermi_level": {"−1.5 to 0 eV": 0.38, "−0.3 to 0 eV": 0.32, "0 to 0.3 eV": 0.69, "0 to 1.5 eV": 0.45}, "shares_at_the_fermi_level_percent": {"Rh 4d": 70, "In 5p": 19, "Ga 4p": 4, "In 5s": 1, "the rest": 6}, "states_at_the_fermi_level_per_eV_per_atom_of_its_element": {"Rh 4d": 0.79, "In 5s": 0.019, "In 5p": 0.25, "Ga 4s": 0.017, "Ga 4p": 0.24}}, "structure": {"cell": {"a": 4.503, "b": 13.512, "c": 6.307}, "sites": [["Rh", "4k", 0, 0, 0.2607], ["Rh", "8n", 0, 0.3391, 0.2555], ["In", "2b", 0.5, 0, 0], ["In", "4i", 0, 0.1676, 0], ["In", "4j", 0, 0.1679, 0.5], ["Ga", "2c", 0.5, 0, 0.5]], "relaxed_in": "r²SCAN", "starting_structure": "a calculated one from the Alexandria database"}, "ground_state": {"method": "r²SCAN", "program": "our DFT code", "energy_above_hull_meV_per_atom": 24, "magnetic_order": "none"}, "notes_on_the_results": {"notes": ["Within 1.5 eV of the Fermi level the density of states, per eV and atom and averaged over about 0.1 eV, is highest (1.39) at the lower end of that range. Within 1.5 eV of the Fermi level it is lowest (0.19) at −0.40 eV."]}, "run_times": {"this_property": ["Our DFT code, r²SCAN single point with density of states (12 atoms, 384 k-points, 2,475-point k-mesh for the density of states): 40 s on 16 vCPUs (AMD EPYC)."]}}